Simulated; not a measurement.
{"formula": "LiPd6Si4", "space_group": "P-6m2", "property": "Bader charges", "method": {"name": "r²SCAN, with Bader's analysis of the density", "program": "our DFT code", "known_error": "In our tests on over 100 crystals, our DFT code's and VASP's mean charges of an element differed by 0.01 e in the median, and by about 0.3 e at most, in perchlorates, where our DFT code's match a calculation with all the electrons."}, "notes": ["Sites are numbered by element in the order of the structure's list, and are given only where an element's atoms differ by 0.05 e or more.", "A Bader charge is not an oxidation state: in a salt it's usually smaller, and in an alloy it also counts how the atoms share the space.", "Our own script averages the atoms' charges, and gives any maximum of the density on a bond between two like atoms of a non-metal or metalloid to those atoms.", "Electrons between the atoms, as in an electride, count as an atom's unless the density has a maximum there."], "structure": {"cell": {"a": 7.227, "c": 3.597}, "sites": [["Li", "1a", 0, 0, 0], ["Pd", "3j", 0.5355, 0.4645, 0], ["Pd", "3k", 0.1966, 0.8034, 0.5], ["Si", "1c", "1/3", "2/3", 0], ["Si", "3k", 0.8159, 0.1841, 0.5]], "relaxed_in": "r²SCAN", "starting_structure": "a calculated one from the Alexandria database"}, "values": {"mean_charges_e": {"Li": 0.89, "Pd": -0.57, "Si": 0.63}, "charges_of_unlike_sites_e": {"Pd1": -0.47, "Pd2": -0.66, "Si1": 0.73, "Si2": 0.59}, "mean_basin_volumes_Å3": {"Li": 3.8, "Pd": 17.7, "Si": 13.2}}, "ground_state": {"method": "r²SCAN", "program": "our DFT code", "energy_above_hull_meV_per_atom": 0, "magnetic_order": "none"}, "run_times": {"this_property": ["Our DFT code, r²SCAN single point with Bader charges (11 atoms, 686 k-points): 47 s on 4 vCPUs (Intel Xeon)."]}}